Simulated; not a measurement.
{"formula": "BaSr2AlO4F", "space_group": "I4/mcm", "property": "Seebeck coefficient against doping and temperature", "of": {"carriers": "holes"}, "method": {"name": "Boltzmann equation at a constant relaxation time, on HSE06's bands with spin–orbit coupling, as our own script fitted them to its levels and r²SCAN's", "program": "The DFT code and BoltzTraP2 26.3.1"}, "notes": ["BoltzTraP2 interpolated the bands from 111 k-points that symmetry leaves distinct, and misses further points near the edges by about 2 meV.", "Each mass is that of one parabolic band with as many holes and the same conductivity or Seebeck coefficient.", "The values without an axis are for grains of all orientations side by side.", "While one sign of carrier conducts, the coefficient depends on how the relaxation time changes with energy, and not on its length. The second set of values has scattering in proportion to the density of states, which in doped crystals missed measurements by more, nearly always falling short, and sometimes had the wrong sign.", "Doping only moves the Fermi level in the static crystal's bands, which is crude at 10²¹ per cm³. Phonon drag and polarons are left out, and whether the crystal can be so doped or so heated isn't calculated.", "The remaining notes are on the crystal's structure and ground state.", "The gap in r²SCAN is typically 20 to 30% too narrow, by our tests."], "caution": "Some of these results are doubtful; see the notes after them.", "values": {"net_doping_per_cm3": [1e+18, 1e+19, 1e+20, 1e+21], "seebeck_coefficient_microvolt_per_K": {"300 K": [664, 466, 273, 108], "600 K": [749, 551, 353, 163], "900 K": [785, 587, 389, 192]}, "seebeck_coefficient_with_scattering_by_density_of_states_microvolt_per_K": {"300 K": [604, 406, 216, 67], "600 K": [696, 498, 301, 119], "900 K": [742, 544, 346, 154]}, "seebeck_coefficient_by_axis_microvolt_per_K": {"a": {"300 K": [670, 472, 278, 114], "600 K": [758, 560, 363, 173], "900 K": [795, 597, 398, 202]}, "c": {"300 K": [657, 459, 266, 100], "600 K": [736, 537, 340, 148], "900 K": [770, 572, 373, 176]}}, "conductivity_over_relaxation_time_1e18_per_ohm_m_s": {"300 K": [0.014, 0.14, 1.4, 13], "600 K": [0.012, 0.12, 1.2, 11], "900 K": [0.01, 0.1, 1.0, 9.3]}, "conductivity_over_relaxation_time_by_axis_1e18_per_ohm_m_s": {"a": {"300 K": [0.012, 0.12, 1.2, 11], "600 K": [0.011, 0.11, 1.1, 10], "900 K": [0.0094, 0.094, 0.94, 8.9]}, "c": {"300 K": [0.019, 0.19, 1.8, 16], "600 K": [0.015, 0.15, 1.5, 13], "900 K": [0.012, 0.12, 1.2, 10]}}, "fermi_level_below_the_valence_band_top_eV": {"300 K": [-0.14, -0.08, -0.01, 0.08], "600 K": [-0.33, -0.21, -0.09, 0.05], "900 K": [-0.55, -0.37, -0.19, 0.01]}, "conductivity_mass_in_electron_masses": {"300 K": [2.0, 2.0, 2.0, 2.2], "600 K": [2.3, 2.3, 2.3, 2.5], "900 K": [2.8, 2.8, 2.8, 3.0]}, "seebeck_mass_in_electron_masses": {"300 K": [3.8, 3.8, 3.8, 4.0], "600 K": [3.6, 3.6, 3.6, 3.4], "900 K": [3.2, 3.2, 3.2, 3.0]}, "highest_power_factor_over_relaxation_time_1e10_W_per_m_K2_s": {"300 K": 16, "600 K": 30, "900 K": 34}, "doping_at_that_power_factor_per_cm3": {"300 K": 7e+20, "600 K": 9e+20, "900 K": 1e+21}, "seebeck_coefficient_at_that_power_factor_microvolt_per_K": {"300 K": 132, "600 K": 172, "900 K": 192}, "gap_of_these_bands_eV": 6.12}, "structure": {"cell": {"a": 6.901, "c": 11.206}, "sites": [["Ba", "4a", 0, 0, 0.25], ["Sr", "8h", 0.1688, 0.6688, 0], ["Al", "4b", 0, 0.5, 0.25], ["O", "16l", 0.1385, 0.6385, 0.3535], ["F", "4c", 0, 0, 0]], "relaxed_in": "r²SCAN", "starting_structure": "a calculated one from the Materials Cloud three-dimensional crystals database, as copied in the data set Massive Atomic Diversity"}, "ground_state": {"method": "r²SCAN", "program": "dft", "energy_above_hull_meV_per_atom": 0, "magnetic_order": "none"}, "notes_on_the_results": {"notes": ["The bands are r²SCAN's, corrected by a fit to HSE06's own levels at 35 k-points. Near the edges the fit misses a point that is left out of it by about 2 meV, on average.", "The bands have a gap of 6.12 eV, against a gap of 5.18 eV in r²SCAN with spin–orbit coupling.", "Within 0.3 eV of their top, the valence bands have maxima at the zone-boundary point k = (0.5, 0.5, 0) (2 valleys) and at the zone-boundary point k = (0, 0, 1) (one valley, 0.14 eV lower). Here k is in the reciprocal axes of the conventional cell. Valleys with a barrier of under 15 meV between them count as one.", "The highest power factor is sought among the dopings of 10¹⁷ to 10²¹ per cm³ that give the coefficient the carriers' own sign, and leave the Fermi level within 0.5 eV of the gap. At 900 K it is still rising at one of those limits."], "on_the_method": {"known_error": "In our only tests with gaps over 1 eV in r²SCAN, on three oxides and TiCoSb, whose gaps reach 2.2 eV, it fell short of all 14 measured coefficients, typically by a third."}}, "run_times": {"this_property": ["r²SCAN+SOC single point with band energies, 6 runs (18 atoms, 32 k-points): from 9 s (bands at 5 k-points) to 40 s (bands at 93 k-points) on 16 vCPUs (AMD EPYC), summing to 1.7 min.", "Gaussian-process model of a hybrid's correction to the bands, 3 runs: 1 to 2 s each on 4 vCPUs (Intel Xeon), summing to 4 s.", "HSE06+SOC single point with band energies, 2 runs (18 atoms, 16 k-points, light settings): 1.8 min (bands at 12 k-points) and 2.9 min (bands at 18 k-points) on 16 vCPUs (AMD EPYC).", "BoltzTraP2, band interpolation and Boltzmann transport (18 atoms, 16 bands, 111 irreducible k-points): 7 s on 4 vCPUs (Intel Xeon).", "BoltzTraP2, band interpolation and search for valleys (18 atoms, 16 bands, 111 irreducible k-points): 2 s on 4 vCPUs (Intel Xeon).", "Together these used 1.7 vCPU-hours."]}}